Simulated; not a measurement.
{"material": "amorphous Al₄₉Zr₂₀K₁₇B₁₄ oxide", "family": "silicate glasses and oxynitrides", "design": {"base": "Al", "second": "B", "second_percent": 14, "third": "K", "third_percent": 17, "fourth": "Zr", "fourth_percent": 20, "nitrogen": 0}, "nominal_atomic_percent": {"Al": 20.16, "B": 5.76, "K": 7.0, "O": 58.85, "Zr": 8.23}, "method": "One cell of this glass, which learned potentials quenched from the melt and DFT then relaxed. One cell's values scatter about the glass's. Springs kept the hot anions from pairing. So fast a quench leaves more disorder than a real glass has, and the composition may really crystallise or unmix. VASP then calculated the cells in r²SCAN+rVV10 at one k-point, without spin. A cell counts as relaxed if no force is over 0.15 eV/Å. A learned potential proposes how the ions follow a strain or a field, and directions in which it slides are pinned. That can leave one cell's modulus a fifth too high. The moduli are Voigt's averages, an upper bound. Neighbours are counted within 1.32 times the cation's usual distance to its three nearest anions, and their means are over the cations. The mean bond length averages each kind of bond's median. The formation energy is from the elements' crystals and molecules, whose runs had their own cutoff and k-meshes, with no correction. The electrons' responses are plain r²SCAN's. The spectrum is of independent electrons on a finer mesh, with the empty bands raised by HSE06's shift. Tauc's line is fitted where α is 30,000 to 200,000 per cm, and no gap is given where it ends well below the cells' lowest transitions. The index is at 633 nm, from ε∞ in a finite field, with that spectrum's dispersion.", "check_against_measurements": {"summary": "Against measurements on dense films and bulk glasses of oxides and oxynitrides, this method's mean error, and its root-mean-square error in a change, were: density 1% low and 5% (45 cases); Young's modulus 18% low and 21% (29 cases); index 1% high and 3% (34 cases); dielectric constant κ 3% low and 37% (76 cases); Tauc gap 13% low and 23% (31 cases, and 1 with no value). Over amorphous materials of all sorts, they were 1% high and 2% for 50 bond lengths, and 1% high and 13% for 53 coordination numbers. No formation energy or thermal conductivity was compared.", "properties": {"density": {"bar": "met", "least_change_taken_as_resolved": "12%"}, "Young's modulus": {"bar": "missed, with an error in a change of 21% (23% among films), against a bar of 11% and 64% for predicting no change", "least_change_taken_as_resolved": "26%"}, "refractive index": {"bar": "missed, with an error in a change of 4.1% among films, against a bar of 3.5% and 19% for predicting no change", "least_change_taken_as_resolved": "7%"}, "dielectric constant κ": {"bar": "missed, with an error in a change of 37% (45% among films), against a bar of 15% and 90% for predicting no change", "least_change_taken_as_resolved": "57%"}, "Tauc gap": {"bar": "missed, with an error in a change of 23%, against a bar of 9% and 39% for predicting no change", "least_change_taken_as_resolved": "26%"}, "mean bond length": {"bar": "missed, with an error in a change of 2.7% among films, against a bar of 2% and 22% for predicting no change", "least_change_taken_as_resolved": "4%"}, "mean coordination number": {"bar": "missed, with an error in a change of 13% (15% among films), against a bar of 10% and 69% for predicting no change", "least_change_taken_as_resolved": "17%"}}}, "atoms_in_the_cell": {"Al": 21, "B": 6, "K": 7, "O": 60, "Zr": 8}, "density_g_per_cm3": 3.144, "youngs_modulus_gpa": 76.722, "mean_coordination": 5.095, "mean_bond_length_angstrom": 2.136, "formation_energy_ev_per_atom": -3.075, "static_dielectric_constant": 8.536, "refractive_index": 1.69, "tauc_gap_ev": 5.67, "bulk_modulus_gpa": 60.004, "shear_modulus_gpa": 29.809, "electronic_dielectric_constant": 2.798, "hse06_gap_between_levels_at_gamma_ev": 5.231, "failures": [], "structure_from_the_learned_potential": {"cubic_cell_side_angstrom": 11.101, "positions_angstrom": {"Al": [[3.905, 3.258, 7.151], [2.653, 2.347, 1.099], [4.729, 0.317, 7.659], [10.761, 10.748, 7.187], [1.455, 0.553, 3.205], [5.582, 5.348, 7.657], [7.806, 10.163, 7.997], [9.502, 10.895, 2.817], [7.917, 6.961, 7.217], [8.9, 4.283, 7.453], [6.059, 2.091, 5.203], [8.836, 9.271, 5.466], [8.147, 8.32, 9.679], [9.22, 1.735, 6.396], [9.669, 5.971, 10.072], [10.795, 6.621, 4.624], [1.772, 1.382, 6.36], [10.788, 1.836, 1.18], [0.39, 9.158, 4.838], [5.295, 2.843, 2.867], [1.532, 8.415, 2.603]], "B": [[6.727, 0.264, 3.067], [1.413, 5.93, 0.426], [4.053, 2.274, 9.619], [10.592, 4.087, 5.023], [5.527, 6.28, 10.408], [7.079, 9.005, 3.147]], "K": [[7.367, 5.21, 4.295], [4.049, 10.081, 4.283], [0.339, 2.563, 9.188], [2.513, 4.063, 4.335], [6.114, 10.753, 11.024], [4.349, 5.801, 2.004], [1.662, 5.616, 7.78]], "O": [[8.3, 6.748, 8.958], [10.831, 0.643, 11.05], [7.438, 9.092, 4.44], [0.202, 5.648, 10.923], [6.971, 4.25, 7.774], [2.234, 2.945, 6.974], [6.697, 3.586, 2.155], [4.234, 4.869, 6.705], [1.432, 9.925, 3.565], [0.215, 10.433, 8.767], [7.68, 1.854, 5.571], [0.21, 8.366, 1.472], [3.051, 2.41, 10.488], [4.559, 3.328, 8.839], [5.128, 7.356, 0.058], [6.275, 5.277, 10.925], [9.058, 10.861, 6.726], [5.734, 1.146, 3.551], [3.866, 3.199, 2.013], [9.969, 10.11, 4.316], [7.986, 0.65, 2.947], [1.492, 9.031, 10.266], [11.085, 1.273, 6.672], [9.521, 3.072, 1.052], [6.169, 6.86, 6.906], [3.935, 9.438, 9.475], [9.969, 6.305, 3.068], [4.718, 1.105, 9.315], [1.463, 5.652, 1.777], [9.535, 7.821, 10.71], [3.107, 8.397, 1.879], [6.657, 0.358, 7.995], [7.44, 7.953, 2.359], [10.623, 3.767, 3.691], [2.823, 0.306, 7.457], [5.314, 3.484, 4.478], [2.487, 6.37, 10.824], [10.846, 0.916, 2.673], [0.873, 9.745, 6.415], [8.118, 8.689, 6.999], [8.74, 5.723, 6.392], [6.62, 8.939, 9.081], [4.993, 1.856, 6.639], [8.867, 9.927, 9.465], [5.078, 6.269, 9.101], [9.832, 3.43, 5.963], [1.113, 7.586, 4.128], [8.728, 2.424, 7.981], [2.923, 7.959, 7.612], [2.06, 1.273, 4.664], [8.965, 5.601, 0.695], [7.092, 2.387, 10.458], [2.437, 0.79, 1.812], [0.242, 5.18, 5.419], [9.868, 4.714, 8.877], [9.284, 9.815, 1.426], [10.127, 7.999, 5.452], [0.981, 3.039, 1.212], [6.296, 10.087, 2.659], [4.94, 9.873, 6.819]], "Zr": [[2.129, 9.629, 8.319], [7.613, 3.91, 0.52], [3.251, 8.208, 11.028], [9.357, 7.699, 1.661], [10.688, 9.848, 10.709], [6.736, 2.323, 8.551], [10.709, 4.638, 1.832], [4.951, 8.275, 7.942]]}}, "structure_relaxed_by_dft": {"cubic_cell_side_angstrom": 11.108, "positions_angstrom": {"Al": [[3.92, 3.263, 7.139], [2.641, 2.348, 1.103], [4.736, 0.313, 7.662], [10.768, 10.757, 7.21], [1.452, 0.557, 3.206], [5.593, 5.355, 7.642], [7.815, 10.163, 8.01], [9.513, 10.903, 2.822], [7.933, 6.965, 7.224], [8.893, 4.269, 7.455], [6.076, 2.083, 5.204], [8.831, 9.287, 5.476], [8.165, 8.327, 9.696], [9.229, 1.725, 6.393], [9.675, 5.97, 10.082], [10.797, 6.625, 4.638], [1.778, 1.386, 6.357], [10.783, 1.843, 1.189], [0.373, 9.164, 4.847], [5.295, 2.848, 2.875], [1.529, 8.428, 2.62]], "B": [[6.734, 0.263, 3.059], [1.411, 5.928, 0.42], [4.048, 2.284, 9.623], [10.598, 4.085, 5.036], [5.528, 6.282, 10.396], [7.079, 9.007, 3.146]], "K": [[7.354, 5.298, 4.257], [4.048, 10.091, 4.292], [0.326, 2.551, 9.202], [2.504, 4.073, 4.334], [6.141, 10.785, 11.028], [4.332, 5.795, 1.988], [1.699, 5.613, 7.829]], "O": [[8.318, 6.76, 8.963], [10.823, 0.646, 11.073], [7.44, 9.099, 4.442], [0.201, 5.654, 10.912], [6.969, 4.245, 7.763], [2.248, 2.94, 6.981], [6.686, 3.6, 2.148], [4.244, 4.876, 6.693], [1.418, 9.939, 3.58], [0.244, 10.486, 8.79], [7.691, 1.809, 5.567], [0.214, 8.372, 1.482], [3.057, 2.427, 10.505], [4.561, 3.336, 8.834], [5.12, 7.361, 0.037], [6.286, 5.279, 10.912], [9.066, 10.866, 6.747], [5.745, 1.15, 3.549], [3.854, 3.186, 2.03], [9.966, 10.128, 4.329], [7.994, 0.649, 2.918], [1.484, 9.001, 10.254], [11.1, 1.264, 6.662], [9.518, 3.077, 1.063], [6.183, 6.869, 6.905], [3.939, 9.461, 9.47], [9.974, 6.303, 3.078], [4.705, 1.11, 9.308], [1.458, 5.64, 1.773], [9.55, 7.824, 10.724], [3.103, 8.403, 1.893], [6.666, 0.351, 8.019], [7.446, 7.952, 2.36], [10.653, 3.765, 3.699], [2.836, 0.295, 7.434], [5.333, 3.481, 4.491], [2.489, 6.388, 10.833], [10.855, 0.922, 2.684], [0.852, 9.722, 6.442], [8.122, 8.694, 7.005], [8.743, 5.716, 6.398], [6.639, 8.946, 9.101], [5.013, 1.857, 6.651], [8.899, 9.926, 9.462], [5.085, 6.265, 9.086], [9.833, 3.421, 5.97], [1.101, 7.596, 4.137], [8.718, 2.414, 7.974], [2.947, 7.959, 7.616], [2.062, 1.284, 4.659], [8.977, 5.608, 0.702], [7.091, 2.39, 10.459], [2.421, 0.781, 1.8], [0.236, 5.184, 5.439], [9.837, 4.693, 8.903], [9.293, 9.813, 1.437], [10.115, 8.008, 5.448], [0.972, 3.042, 1.206], [6.295, 10.091, 2.659], [4.971, 9.88, 6.822]], "Zr": [[2.129, 9.631, 8.32], [7.618, 3.915, 0.516], [3.249, 8.228, 11.046], [9.368, 7.706, 1.667], [10.7, 9.859, 10.712], [6.727, 2.319, 8.551], [10.712, 4.644, 1.841], [4.965, 8.284, 7.951]]}}, "run_times": ["melt and quench on the learned potential PET-MAD-S 1.6 (with VASP's single points, to correct its pressure), 6 runs (97 to 102 atoms): 3,755 to 4,292 s each on 4 vCPUs (Intel Xeon).", "r²SCAN+rVV10 relaxation in VASP, 6 runs (97 to 102 atoms): 230 to 566 s each on 16 vCPUs (AMD EPYC, Intel Xeon).", "r²SCAN response to a field in VASP, 4 runs (97 to 102 atoms): 965 to 1,286 s each on 16 vCPUs (AMD EPYC, Intel Xeon).", "r²SCAN response to a field in VASP (again, by damped steps, as the Born charges had missed their sum rule) (102 atoms): 3,310 s on 16 vCPUs (AMD EPYC).", "r²SCAN+rVV10 force constants in VASP, 4 runs (97 to 102 atoms): 415 to 644 s each on 16 vCPUs (AMD EPYC, Intel Xeon).", "r²SCAN+rVV10 elastic constants in VASP, 5 runs (97 to 102 atoms): 821 to 1,322 s each on 16 vCPUs (AMD EPYC, Intel Xeon).", "HSE06 levels in VASP, 4 runs (97 to 102 atoms): 180 to 207 s each on 16 vCPUs (AMD EPYC, Intel Xeon).", "r²SCAN optical spectrum in VASP, 4 runs (97 to 102 atoms): 397 to 842 s each on 16 vCPUs (AMD EPYC, Intel Xeon).", "r²SCAN+rVV10 elastic constants in VASP, with no result: 1,066 s on 16 vCPUs (AMD EPYC)."]}